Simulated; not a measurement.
{"molecule": "Zn(NMe2)2", "what": "The cross section and rate for the ionisation of bis(dimethylamido)zinc by electrons, with its polarisability, in the gas", "formula": "C4H12N2Zn", "ligands": {"NMe2": "dimethylamido"}, "about": "Each species is calculated as one molecule in vacuum, in its lowest form found. Molecules are chosen to fill series, and some have never been made.", "series": ["The ions of M(NMe2)2, in the gas", "The ions of Zn(NMe2)X, in the gas", "The ions of ZnX2, in the gas", "The ions of ZnH₂₋ₙ(NMe2)ₙ, in the gas", "The ions of ZnMe₂₋ₙ(NMe2)ₙ, in the gas", "The ions of ZnEt₂₋ₙ(NMe2)ₙ, in the gas", "The ions of ZnCl₂₋ₙ(NMe2)ₙ, in the gas"], "method": {"structure": "The lowest form found of the neutral, a singlet, from starts that the learned potential OrbMol-v2 proposed. It was relaxed in ωB97X-D3(BJ), in PySCF.", "cross_section": "The binary-encounter-Bethe (BEB) model of Kim and Rudd (Phys. Rev. A 50, 3954), a formula with no fitted constant, on the binding and kinetic energies of Hartree–Fock orbitals from PySCF 2.15.1. Those are in def2-TZVP. The level with the largest share (99%) of the orbital that ωB97X-D3(BJ)'s ion lacks is moved to ωB97M-V's vertical ionisation energy, as is any that lies above that, and the others keep Hartree–Fock's energies, which are often too deep. The rates depend strongly on those levels, so they're rougher than the peak. It's the total over all the ions that a collision gives, but leaves out excitation followed by autoionisation. Orbitals of like energies are listed together. Atoms beyond Ne have that basis uncontracted, and SBKJC core potentials, after Huo and Kim (Chem. Phys. Lett. 319, 576). Ionisation from those cores is left out.", "on_G₀W₀'s_levels": "The same sum, on ωB97X-D3(BJ)'s orbitals in that basis, with their binding energies from PySCF's G₀W₀ (density-fitted, by analytic continuation), and with no level moved. Each estimates a band of the photoelectron spectrum, without spin–orbit coupling, though beyond about 20 eV a real band often breaks up into satellites. Levels that DFT puts deeper than 40 eV only keep DFT's energies, and are marked so. A level's make-up is Löwdin's, in the free atoms' orbitals.", "dipole_and_polarisability": "ωB97M-V without its VV10 term, in PySCF, with all electrons in x2c-TZVPPall and diffuse functions. The polarisability is the electronic part alone, from the dipole in small static fields."}, "checks_against_measurements": ["On 13 measured peak cross sections of main-group molecules (etchants, CO2 and halides of Si, Ga, Ge and Sn), BEB on Hartree–Fock's levels is off by a mean of 1.54 Å² (20.6%), and it misses the limits that were set beforehand (20% in values, 50% in their differences, and 85% of those with the right sign). Its mean signed error is -9.8%, and its largest is 3.71 Å². Its differences between related molecules are 38% off, and 10 of the 11 that are clearly not zero have the right sign. On those 13, BEB on G₀W₀'s levels is off by 22.7%, and misses the limits too. On 7 more (alcohols, oxides of nitrogen and C2H2), which are too few to judge, the two are off by 12.5% and 20.6%, or 16.1% and 19.5% with a rough value for SiMe4.", "The rates, and the cross sections away from the peak, aren't checked.", "On 240 measured photoelectron bands up to 20 eV, of 50 small closed-shell molecules with no metal (matched in order), G₀W₀ is off by a mean of 0.24 eV (1.6%) and at most 1.0 eV, which passes the limit of 3% that was set beforehand. On 58 measured first bands of closed shells, many with heavy atoms, G₀W₀ is off by a mean of 0.15 eV (1.3%) and at most 0.5 eV, which passes the limit of 3% that was set beforehand. Radicals' aren't checked.", "On 16 measured polarisabilities (of hydrides, halides, three metallocenes and OsO4), ωB97M-V is off by a mean of 0.31 Å³ (3.6%), which passes the limit of 6% that was set beforehand, as do its trends. It had no case like this one, so this counts as unchecked."], "vertical_ionisation_energy_eV": {"ωB97M-V": 7.66, "PBE0-D3(BJ)": 7.32, "r²SCAN-D4": 7.06, "B2GP-PLYP-D3(BJ)": 7.64}, "Hartree–Fock_orbitals_[binding_eV,kinetic_eV,electrons]": [[8.8, 44.1, 4, "moved to the ionisation energy"], [11.8, 42.3, 2], [12.3, 48.8, 2], [13.6, 34.2, 4], [14.2, 27.2, 4], [15.7, 39.2, 4], [16.4, 27.9, 6], [16.7, 45.6, 2], [20.3, 185.1, 2], [21.4, 297.0, 8], [22.0, 40.4, 2], [23.1, 110.7, 2], [25.4, 38.0, 4], [31.6, 47.7, 4], [105.9, 151.2, 6], [158.2, 79.2, 2], [305.8, 436.0, 8], [422.2, 601.9, 4]], "BEB_cross_section_Å²": {"8 eV": 0.133, "10 eV": 0.958, "12 eV": 1.72, "15 eV": 3.29, "20 eV": 6.99, "30 eV": 12.7, "50 eV": 17.6, "70 eV": 18.8, "100 eV": 18.5, "200 eV": 15.1, "500 eV": 9.2, "1000 eV": 5.71}, "its_peak": {"eV": 78, "Å²": 18.9}, "BEB_rate_coefficient_for_Maxwellian_electrons_m³_per_s": {"kT = 2 eV": {"value": 1e-15, "with_the_methods'_highest_and_lowest_ionisation_energies": [1e-15, 1.5e-15]}, "kT = 3 eV": {"value": 5.7e-15, "with_the_methods'_highest_and_lowest_ionisation_energies": [5.7e-15, 7.3e-15]}, "kT = 5 eV": {"value": 2.9e-14, "with_the_methods'_highest_and_lowest_ionisation_energies": [2.9e-14, 3.4e-14]}, "kT = 10 eV": {"value": 1.3e-13, "with_the_methods'_highest_and_lowest_ionisation_energies": [1.3e-13, 1.4e-13]}}, "on_G₀W₀'s_levels": {"G₀W₀_levels_[binding_eV,kinetic_eV,electrons,make-up]": [[7.9, 47.5, 4, "74% N 2p"], [11.1, 43.9, 2, "55% N 2p"], [11.6, 60.0, 2, "31% N 2p, 23% Zn 4s"], [12.9, 34.8, 4, "52% C 2p, 33% H 1s"], [13.5, 28.0, 4, "59% C 2p, 38% H 1s"], [14.6, 64.2, 4, "45% C 2p, 23% N 2p"], [15.1, 30.1, 4, "52% C 2p, 25% H 1s"], [15.2, 103.2, 2, "38% C 2p, 26% Zn 3d"], [15.5, 31.9, 2, "48% C 2p, 24% H 1s"], [16.8, 266.4, 4, "87% Zn 3d"], [16.8, 303.5, 4, "100% Zn 3d"], [16.9, 160.6, 2, "48% Zn 3d"], [19.8, 40.7, 2, "31% H 1s, 24% C 2p"], [20.2, 65.5, 2, "26% H 1s, 21% C 2s"], [22.6, 38.4, 4, "48% C 2s, 32% H 1s"], [27.0, 48.2, 4, "44% N 2s, 27% C 2s"], [90.3, 150.5, 6, "100% Zn 3p", "DFT's"], [137.6, 78.8, 2, "99% Zn 3s", "DFT's"], [279.8, 435.6, 8, "99% C 1s", "DFT's"], [391.3, 601.5, 4, "100% N 1s", "DFT's"]], "BEB_cross_section_Å²": {"8 eV": 0.0224, "10 eV": 0.739, "12 eV": 1.52, "15 eV": 3.31, "20 eV": 7.47, "30 eV": 13.6, "50 eV": 18.8, "70 eV": 20.1, "100 eV": 19.9, "200 eV": 16.4, "500 eV": 10.1, "1000 eV": 6.26}, "its_peak": {"eV": 78, "Å²": 20.2}, "BEB_rate_coefficient_for_Maxwellian_electrons_m³_per_s": {"kT = 2 eV": 8.8e-16, "kT = 3 eV": 5.4e-15, "kT = 5 eV": 2.9e-14, "kT = 10 eV": 1.4e-13}, "agreement": "Its first level, at 7.93 eV, is 4% above ωB97M-V's vertical ionisation energy. Its peak is 7% above that on Hartree–Fock's levels, and its rate at kT = 3 eV is 5% below theirs."}, "in_ωB97M-V": {"dipole_moment_D": 0.01, "mean_polarisability_Å³": 14.6}, "atoms_in_ωB97X-D3(BJ)_Å": "Zn 0.000 0.000 0.000; C -0.665 -0.549 -2.739; N 0.355 -0.350 -1.733; C 1.693 -0.450 -2.274; H -1.674 -0.472 -2.303; H -0.587 -1.548 -3.217; H -0.598 0.204 -3.552; H 1.879 0.307 -3.064; H 1.882 -1.445 -2.730; H 2.452 -0.300 -1.489; C -0.514 -0.684 2.740; N -0.352 0.343 1.735; C -0.512 1.676 2.274; H 0.228 -0.582 3.560; H -0.387 -1.689 2.307; H -1.519 -0.651 3.209; H -1.518 1.825 2.720; H 0.229 1.892 3.071; H -0.384 2.440 1.491", "run_times": ["ωB97X-D3(BJ) relaxations of a neutral species, with its vibrations, and its single points in four functionals and with spin–orbit coupling, and its ions at that structure, its Hartree–Fock orbitals and its dipole in small fields, in PySCF (19 atoms): 632 s on 8 vCPUs (AMD EPYC).", "ωB97X-D3(BJ) single points of a neutral and its cation, with the neutral's Hartree–Fock orbitals and G0W0 levels, in PySCF (19 atoms): 124 s on 8 vCPUs (Intel Xeon)."]}